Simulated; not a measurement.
{"formula": "WFeB", "space_group": "Pnma", "property": "shifts of the vibrations at Γ with pressure", "method": {"name": "harmonic modes at Γ, from force constants by displacements in r²SCAN, in cells with 2% less and more volume, with the shape and atoms relaxed, in the same magnetic order", "program": "The DFT code, with our own scripts for the modes and their slopes", "known_error": "In our only test on a metal, Sb, the slope was nearly twice the measured one, while in 14 insulators without moments, half of 62 measured slopes, all under 10 cm⁻¹ per GPa, were met within 0.4."}, "notes": ["A Grüneisen parameter is −d ln ν/d ln V, and a slope is that times the frequency over the bulk modulus, both at zero pressure and 0 K.", "In our tests, two codes' Grüneisen parameters differed by up to 0.15 for lines above 170 cm⁻¹, and mostly by up to 0.4 for those from 90 to 150, and none under 90 was compared. For a line near 90 cm⁻¹ that pressure softens fast, they were −5.9 and −4.4.", "In our tests on 20 non-magnetic metals in r²SCAN, 1.5 times the k-points along each axis changed the highest line's Grüneisen parameter by 3% or less in 18, and by 10 and 14% in the other two.", "The k-points can move a metal's low modes far: in our tests a denser mesh raised one by half in one metal, and made a large imaginary one real in another.", "The values leave out spin–orbit coupling.", "The remaining notes are on the crystal's structure and ground state.", "r²SCAN puts the magnetic metals Cr, Fe and Co too low in energy beside many of their compounds, so one that has been made can seem unstable, most of all where that element is among its competing phases.", "r²SCAN can give a metal moments that are too large, or that the real one lacks, and can choose the wrong order."], "caution": "Some of these results are doubtful; see the notes after them.", "values": {"highest_mode_slope_cm-1_per_GPa": 3.5, "highest_mode_gruneisen_parameter": 1.76, "least_gruneisen_parameter_of_modes_from_50_cm-1": 1.04, "modes": [{"frequency_cm-1": 133, "symmetry": "B1g", "allowed_in": "Raman", "gruneisen_parameter": 2.0, "slope_cm-1_per_GPa": 0.9, "kinetic_energy_and_motion": "W 98%"}, {"frequency_cm-1": 134, "symmetry": "Au", "allowed_in": "neither Raman nor infrared", "gruneisen_parameter": 1.6, "slope_cm-1_per_GPa": 0.8, "kinetic_energy_and_motion": "W 99%"}, {"frequency_cm-1": 134, "symmetry": "Ag", "allowed_in": "Raman", "gruneisen_parameter": 2.1, "slope_cm-1_per_GPa": 1.0, "kinetic_energy_and_motion": "W 96%"}, {"frequency_cm-1": 137, "symmetry": "B3g", "allowed_in": "Raman", "gruneisen_parameter": 3.2, "slope_cm-1_per_GPa": 1.5, "kinetic_energy_and_motion": "W 100%"}, {"frequency_cm-1": 138, "symmetry": "B3u", "allowed_in": "infrared", "gruneisen_parameter": 1.5, "slope_cm-1_per_GPa": 0.8, "kinetic_energy_and_motion": "W 96%"}, {"frequency_cm-1": 145, "symmetry": "B1u", "allowed_in": "infrared", "gruneisen_parameter": 1.9, "slope_cm-1_per_GPa": 1.0, "kinetic_energy_and_motion": "W 78%, Fe 21%"}, {"frequency_cm-1": 150, "symmetry": "B2g", "allowed_in": "Raman", "gruneisen_parameter": 2.7, "slope_cm-1_per_GPa": 1.4, "kinetic_energy_and_motion": "W 96%"}, {"frequency_cm-1": 162, "symmetry": "Ag", "allowed_in": "Raman", "gruneisen_parameter": 1.7, "slope_cm-1_per_GPa": 1.0, "kinetic_energy_and_motion": "W 97%"}, {"frequency_cm-1": 168, "symmetry": "B2g", "allowed_in": "Raman", "gruneisen_parameter": 1.6, "slope_cm-1_per_GPa": 0.9, "kinetic_energy_and_motion": "W 97%"}, {"frequency_cm-1": 198, "symmetry": "Au", "allowed_in": "neither Raman nor infrared", "gruneisen_parameter": 1.8, "slope_cm-1_per_GPa": 1.3, "kinetic_energy_and_motion": "Fe 96%"}, {"frequency_cm-1": 209, "symmetry": "B2u", "allowed_in": "infrared", "gruneisen_parameter": 1.63, "slope_cm-1_per_GPa": 1.2, "kinetic_energy_and_motion": "Fe 74%, W 25%"}, {"frequency_cm-1": 247, "symmetry": "B3u", "allowed_in": "infrared", "gruneisen_parameter": 2.14, "slope_cm-1_per_GPa": 1.9, "kinetic_energy_and_motion": "Fe 76%, W 22%"}, {"frequency_cm-1": 253, "symmetry": "B1u", "allowed_in": "infrared", "gruneisen_parameter": 1.98, "slope_cm-1_per_GPa": 1.8, "kinetic_energy_and_motion": "Fe 77%, W 23%"}, {"frequency_cm-1": 262, "symmetry": "B1u", "allowed_in": "infrared", "gruneisen_parameter": 1.52, "slope_cm-1_per_GPa": 1.4, "kinetic_energy_and_motion": "Fe 66%, W 25%"}, {"frequency_cm-1": 262, "symmetry": "Ag", "allowed_in": "Raman", "gruneisen_parameter": 1.55, "slope_cm-1_per_GPa": 1.4, "kinetic_energy_and_motion": "Fe 93%"}, {"frequency_cm-1": 263, "symmetry": "B1g", "allowed_in": "Raman", "gruneisen_parameter": 1.67, "slope_cm-1_per_GPa": 1.5, "kinetic_energy_and_motion": "Fe 95%"}, {"frequency_cm-1": 276, "symmetry": "B3g", "allowed_in": "Raman", "gruneisen_parameter": 1.48, "slope_cm-1_per_GPa": 1.4, "kinetic_energy_and_motion": "Fe 97%"}, {"frequency_cm-1": 293, "symmetry": "B2g", "allowed_in": "Raman", "gruneisen_parameter": 1.45, "slope_cm-1_per_GPa": 1.5, "kinetic_energy_and_motion": "Fe 96%"}, {"frequency_cm-1": 295, "symmetry": "B3u", "allowed_in": "infrared", "gruneisen_parameter": 1.53, "slope_cm-1_per_GPa": 1.6, "kinetic_energy_and_motion": "Fe 92%"}, {"frequency_cm-1": 319, "symmetry": "B2g", "allowed_in": "Raman", "gruneisen_parameter": 1.74, "slope_cm-1_per_GPa": 2.0, "kinetic_energy_and_motion": "Fe 95%"}, {"frequency_cm-1": 324, "symmetry": "Ag", "allowed_in": "Raman", "gruneisen_parameter": 1.57, "slope_cm-1_per_GPa": 1.8, "kinetic_energy_and_motion": "Fe 93%"}, {"frequency_cm-1": 476, "symmetry": "B3u", "allowed_in": "infrared", "gruneisen_parameter": 1.92, "slope_cm-1_per_GPa": 3.2, "kinetic_energy_and_motion": "B 96%"}, {"frequency_cm-1": 481, "symmetry": "Ag", "allowed_in": "Raman", "gruneisen_parameter": 2.11, "slope_cm-1_per_GPa": 3.6, "kinetic_energy_and_motion": "B 95%"}, {"frequency_cm-1": 488, "symmetry": "B2g", "allowed_in": "Raman", "gruneisen_parameter": 1.04, "slope_cm-1_per_GPa": 1.8, "kinetic_energy_and_motion": "B 98%; stretches Fe–B"}, {"frequency_cm-1": 534, "symmetry": "B1u", "allowed_in": "infrared", "gruneisen_parameter": 1.69, "slope_cm-1_per_GPa": 3.2, "kinetic_energy_and_motion": "B 91%; stretches Fe–B"}, {"frequency_cm-1": 545, "symmetry": "B2g", "allowed_in": "Raman", "gruneisen_parameter": 1.51, "slope_cm-1_per_GPa": 2.9, "kinetic_energy_and_motion": "B 98%; stretches Fe–B"}, {"frequency_cm-1": 546, "symmetry": "B2u", "allowed_in": "infrared", "gruneisen_parameter": 1.86, "slope_cm-1_per_GPa": 3.6, "kinetic_energy_and_motion": "B 95%; stretches Fe–B"}, {"frequency_cm-1": 551, "symmetry": "B3u", "allowed_in": "infrared", "gruneisen_parameter": 1.46, "slope_cm-1_per_GPa": 2.8, "kinetic_energy_and_motion": "B 95%; stretches Fe–B"}, {"frequency_cm-1": 552, "symmetry": "Ag", "allowed_in": "Raman", "gruneisen_parameter": 1.62, "slope_cm-1_per_GPa": 3.1, "kinetic_energy_and_motion": "B 92%; stretches Fe–B"}, {"frequency_cm-1": 564, "symmetry": "B1u", "allowed_in": "infrared", "gruneisen_parameter": 1.34, "slope_cm-1_per_GPa": 2.7, "kinetic_energy_and_motion": "B 94%; stretches Fe–B"}, {"frequency_cm-1": 568, "symmetry": "B1g", "allowed_in": "Raman", "gruneisen_parameter": 1.83, "slope_cm-1_per_GPa": 3.7, "kinetic_energy_and_motion": "B 94%; stretches Fe–B"}, {"frequency_cm-1": 568, "symmetry": "B3g", "allowed_in": "Raman", "gruneisen_parameter": 1.79, "slope_cm-1_per_GPa": 3.6, "kinetic_energy_and_motion": "B 98%; stretches Fe–B"}, {"frequency_cm-1": 569, "symmetry": "Au", "allowed_in": "neither Raman nor infrared", "gruneisen_parameter": 1.76, "slope_cm-1_per_GPa": 3.5, "kinetic_energy_and_motion": "B 97%; stretches Fe–B"}], "bulk_modulus_GPa": 284, "percent_change_of_axes_for_1_percent_of_volume": {"a": 0.28, "b": 0.31, "c": 0.41}}, "structure": {"cell": {"a": 5.798, "b": 3.145, "c": 6.884}, "sites": [["W", "4c", 0.0321, 0.25, 0.1695], ["Fe", "4c", 0.1398, 0.25, 0.5589], ["B", "4c", 0.2624, 0.25, 0.865]], "relaxed_in": "r²SCAN", "starting_structure": "a calculated one from the Materials Project"}, "ground_state": {"method": "r²SCAN", "program": "dft", "energy_above_hull_meV_per_atom": 14, "magnetic_order": "antiferromagnetic"}, "notes_on_the_results": {"notes": ["If it's really a metal, free electrons largely hide the infrared lines.", "A separate calculation of its harmonic spectrum, by frozen waves, found no imaginary mode at its own wavevectors."]}, "run_times": {"this_property": ["r²SCAN relaxation in a fixed cell, 6 runs (12 atoms, 660 k-points, spin-polarised): from 21 s (2 steps) to 49 s (4 steps) on 16 vCPUs (AMD EPYC), summing to 3.8 min.", "r²SCAN finite-difference Γ-point phonons with their ground state, 3 runs (12 atoms, 660 k-points, spin-polarised): 18 to 39 min each on 16 vCPUs, summing to 90 min.", "Together these used 25 vCPU-hours."]}}